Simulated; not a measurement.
{"formula": "KMnSb", "space_group": "P4/nmm", "property": "effective masses", "method": {"name": "r²SCAN+rVV10 without spin–orbit coupling or phonons, as the bare bands' conductivity masses, averaged over each edge's carriers at 300 K", "program": "The DFT code and BoltzTraP2 26.3.1", "known_error": "We have no test on magnets, whose masses depend strongly on the functional."}, "notes": ["A carrier's mass is the harmonic mean over directions.", "The distance to the next band is the least at one k-point, among the states within 0.1 eV of the edge.", "Spin–orbit coupling on its heavy atoms can change the masses markedly.", "Spin–orbit coupling splits a degenerate valence top, and can make the holes' density-of-states mass lighter.", "The moments are held in their order, which a real crystal may have lost at 300 K. Another order, even of nearly the same energy, can halve or double a heavy mass.", "Values are capped at 50 mₑ. A heavier mass is only rough, and the interpolation's noise can make it far too light.", "The remaining notes are on the crystal's structure and ground state.", "Without a U, the gap in r²SCAN+rVV10 of a compound with moments on an open d shell can be several times too narrow.", "With spin–orbit coupling a gap in r²SCAN+rVV10 is usually too narrow, so it needn't be nearer the real one than the gap without.", "r²SCAN+rVV10 can choose the wrong magnetic order, or give one to a crystal that really has none."], "structure": {"origin_choice": 2, "cell": {"a": 4.626, "c": 8.114}, "sites": [["K", "2c", 0.25, 0.25, 0.3492], ["Mn", "2a", 0.75, 0.25, 0], ["Sb", "2c", 0.25, 0.25, 0.8073]], "relaxed_in": "r²SCAN+rVV10", "starting_structure": "a measured one from the Crystallography Open Database"}, "values": {"electron_mass_mₑ": 1.4, "electron_masses_by_direction_mₑ": {"in the ab plane": 1.4, "along c": 1.3}, "electron_density_of_states_mass_mₑ": 3.5, "effective_density_of_conduction_states_at_300_K_per_cm3": 1.6e+20, "conduction_bottom_at": "Γ", "distance_to_the_next_conduction_band_of_its_spin_eV": 0.0, "hole_mass_mₑ": 0.77, "hole_masses_by_direction_mₑ": {"in the ab plane": 0.51, "along c": "over 50"}, "hole_density_of_states_mass_mₑ": 3.6, "effective_density_of_valence_states_at_300_K_per_cm3": 1.7e+20, "valence_top_at": "Z", "distance_to_the_next_valence_band_of_its_spin_eV": 0.0}, "ground_state": {"method": "r²SCAN+rVV10", "program": "dft", "energy_above_hull_meV_per_atom": 0, "magnetic_order": "antiferromagnetic"}, "notes_on_the_results": {"notes": ["The valence band comes within 0.02 eV of its top at Γ too.", "Holes, whose edge lies at Z: 0.51 mₑ in the ab plane and 260 along c, with a harmonic mean of 0.77. Their band comes within 0.02 eV of that edge at Γ, where the gap counts as direct. Their density-of-states mass, with all bands and valleys, is 3.59 mₑ. Two bands of one spin meet at the edge."]}, "run_times": {"this_property": ["r²SCAN+rVV10 single point with band energies, 2 runs (6 atoms, 216 k-points, spin-polarised): 23 s (bands at 1 k-point) and 28 s (bands at 40 k-points) on 4 vCPUs (AMD EPYC).", "r²SCAN+rVV10 single point with band energies, 5 runs (6 atoms, 216 k-points, spin-polarised): from 22 s (bands at 245 k-points) to 26 s (bands at 247 k-points) on 16 vCPUs (AMD EPYC), summing to 2.0 min.", "BoltzTraP2, band interpolation and Boltzmann transport (6 atoms, 10 bands, 703 irreducible k-points): 31 s on 4 vCPUs (AMD EPYC).", "Together these used 37 vCPU-minutes."]}}